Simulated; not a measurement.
{"formula": "ZrSbS4", "space_group": "C2/m", "property": "Bader charges", "method": {"name": "r²SCAN+rVV10, with Bader's analysis of the density", "program": "our DFT code", "known_error": "In our tests on over 100 crystals, our DFT code's and VASP's mean charges of an element differed by 0.01 e in the median, and by about 0.3 e at most, in perchlorates, where our DFT code's match a calculation with all the electrons."}, "notes": ["Sites are numbered by element in the order of the structure's list, and are given only where an element's atoms differ by 0.05 e or more.", "A Bader charge is not an oxidation state: in a salt it's usually smaller, and in an alloy it also counts how the atoms share the space.", "Our own script averages the atoms' charges, and gives any maximum of the density on a bond between two like atoms of a non-metal or metalloid to those atoms.", "Electrons between the atoms, as in an electride, count as an atom's unless the density has a maximum there.", "The values leave out spin–orbit coupling."], "values": {"mean_charges_e": {"Zr": 2.17, "Sb": 1.51, "S": -0.92}, "charges_of_unlike_sites_e": {"S1": -0.85, "S2": -0.99}, "mean_basin_volumes_Å3": {"Zr": 12.5, "Sb": 16.8, "S": 27.8}}, "structure": {"cell": {"a": 13.412, "b": 3.677, "c": 6.515, "beta": 118.96}, "sites": [["Zr", "2a", 0, 0, 0], ["Sb", "2d", 0, 0.5, 0.5], ["S", "4i", 0.1255, 0, 0.4509], ["S", "4i", 0.3782, 0, 0.0461]], "relaxed_in": "r²SCAN+rVV10", "starting_structure": "a calculated one from the Alexandria database"}, "ground_state": {"method": "r²SCAN+rVV10", "program": "our DFT code", "energy_above_hull_meV_per_atom": 90, "magnetic_order": "none"}, "run_times": {"this_property": ["Our DFT code, r²SCAN+rVV10 single point with Bader charges (6 atoms, 648 k-points): 9 s on 16 vCPUs (AMD EPYC)."]}}